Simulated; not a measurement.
{"formula": "TlSn2(PO4)3", "space_group": "R-3c", "property": "Bader charges", "method": {"name": "r²SCAN, with Bader's analysis of the density", "program": "our DFT code", "known_error": "In our tests on over 100 crystals, our DFT code's and VASP's mean charges of an element differed by 0.01 e in the median, and by about 0.3 e at most, in perchlorates, where our DFT code's match a calculation with all the electrons."}, "notes": ["A Bader charge is not an oxidation state: in a salt it's usually smaller, and in an alloy it also counts how the atoms share the space.", "Our own script averages the atoms' charges, and gives any maximum of the density on a bond between two like atoms of a non-metal or metalloid to those atoms.", "The values leave out spin–orbit coupling.", "The remaining notes are on the crystal's structure and ground state.", "The gap in r²SCAN is typically 20 to 30% too narrow, by our tests."], "caution": "The crystal's structure or ground state is in some doubt; see the notes after the results.", "values": {"mean_charges_e": {"Tl": 0.87, "Sn": 2.8, "P": 3.92, "O": -1.52}, "mean_basin_volumes_Å3": {"Tl": 29.2, "Sn": 9.4, "P": 2.7, "O": 16.0}}, "structure": {"cell": {"a": 8.493, "c": 24.133}, "sites": [["Tl", "6b", 0, 0, 0], ["Sn", "12c", 0, 0, 0.1532], ["P", "18e", 0.2863, 0, 0.25], ["O", "36f", 0.0257, 0.1972, 0.8999], ["O", "36f", 0.0664, 0.2215, 0.2005]], "relaxed_in": "r²SCAN", "starting_structure": "a calculated one from the Materials Cloud three-dimensional crystals database, as copied in the data set Massive Atomic Diversity"}, "ground_state": {"method": "r²SCAN", "program": "our DFT code", "energy_above_hull_meV_per_atom": 6, "magnetic_order": "none"}, "notes_on_the_results": {"notes": ["The remaining notes are on the crystal's structure and ground state.", "The crystal lies 6 meV per atom above another structure of this formula, one built by analogy with a form of RbSn₂P₃O₁₂, in space group R-3."]}, "run_times": {"this_property": ["Our DFT code, r²SCAN single point with Bader charges (36 atoms, 108 k-points): 23 s on 16 vCPUs (AMD EPYC)."]}}